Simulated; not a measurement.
{"title": "Later ligand exchange, on hydroxylated β-Ga₂O₃(010), with 5.8 terminal OH and 5.8 bridging OH per nm²: first Sn(NMe₂)₄ binds at O–H and loses NMe₂ as HNMe₂; and in this step the grafted group loses NMe₂ as HNMe₂ to another O–H", "sort": "later ligand exchange", "process": "Steps of this sort occur in a precursor's half-cycle of atomic layer deposition. These molecules and this surface are one of many combinations that were calculated for comparison, and need not be a working process.", "equation": "O–H* + O–Sn(NMe₂)₃* → (O)₂Sn(NMe₂)₂* + HNMe₂", "notation": "A star marks what is bound to the surface. The atoms before a grafted atom count the surface's hydrogens that its ligands have taken, and it may be bonded to more. NMe₂ is dimethylamido.", "surface": "hydroxylated β-Ga₂O₃(010), with 5.8 terminal OH and 5.8 bridging OH per nm², carrying the product of O–H* + Sn(NMe₂)₄ → O–Sn(NMe₂)₃* + HNMe₂. Its Sn atom is bonded to one O and one OH of the face's own", "molecules": ["Sn(NMe₂)₄, tetrakis(dimethylamido)tin (TDMASn)", "HNMe₂, dimethylamine"], "series": [{"series": "on several surfaces: first Sn(NMe₂)₄ binds at X–H and loses NMe₂ as HNMe₂; and in this step the grafted group loses NMe₂ as HNMe₂ to another X–H", "what_changes": "the surface", "here": "hydroxylated β-Ga₂O₃(010), with 5.8 terminal OH and 5.8 bridging OH per nm²"}, {"series": "on hydroxylated β-Ga₂O₃(010), with 5.8 terminal OH and 5.8 bridging OH per nm²: Sn(NMe₂)₄ loses one NMe₂ after another, the first as it arrives from the gas", "what_changes": "the number of ligands already lost", "here": 1}], "method": {"slab": "The slab was cut from the bulk crystal, with 6 planes, of which the lowest 2 are held. Water was split on it, at places that were sought with the learned potential PET-MAD and ranked in r²SCAN+rVV10. Its back has the same ending, which is held too. The cell has r²SCAN+rVV10's own lattice constants. For this record DFT relaxed all but the 64 held atoms of the slab's 195 (Ga₄₈SnC₆H₄₉N₃O₈₈), in a periodic cell of 11.59 by 12.21 Å at 104° (1.37 nm²) that is 30 Å high.", "dft": "Plane-wave PAW DFT in our DFT code, with a cutoff of 540 eV (around which the plane waves fade out), the Γ point alone, Gaussian smearing of 0.01 eV and a dipole correction. Each gas is one molecule in a box, at the same cutoff. Structures were converged on r²SCAN+rVV10's own forces, to 0.03 eV/Å unless a doubt says otherwise, by our optimiser, in which a learned potential only chooses the next point. Each energy is then a single point with a search for lower electronic states, magnetic ones included. The values in HSE06-D3(BJ), rev-vdW-DF2, RPBE and ωB97M-V are such single points on r²SCAN+rVV10's structures, and not those methods' own minima or saddles. RPBE has no dispersion term, so can put a state that dispersion binds, as it does a large adsorbed molecule, far too high.", "search": "Paths were searched with the potential PET-MAD (PET-MAD-S 1.6, learned from r²SCAN without spin), with D3(BJ) added. From 27 choices of reacting atoms it relaxed 220 poses with the bonds half made, tried to climb from 32 of them to saddles, and drove the bonds from 20 other starts, and found 31 paths, repeats included. The choices were of these sorts: at an OH bonded to one Ga and one Sn, with that group's own hydrogen; at an OH bonded to one Ga, with that group's own hydrogen; at an OH bonded to two Ga, with that group's own hydrogen; at an OH bonded to two Ga, with the proton of a neighbour, an OH bonded to one Ga; at an OH bonded to one Ga, with the proton of a neighbour, an OH bonded to two Ga; at an OH bonded to one Ga and one Sn, with the proton of a neighbour, an OH bonded to two Ga; at an OH bonded to one Ga and one Sn, with the proton of a neighbour, an OH bonded to one Ga. A second learned potential made 192 further searches for saddles. The path that is given began as the second potential's proposal. 10 of the lowest paths were then tried in DFT. The record gives one that runs downhill from the gas if there is one, and otherwise the lowest, preferring those without side reactions. Each saddle has a negative curvature in DFT, and was followed down on both sides. A lower path, or another reaction altogether, may exist.", "zero_point_terms": "They are harmonic, from the vibrations of 15 atoms at and around the reacting bonds, with all the others held. Each is for r²SCAN+rVV10's own states, and needn't suit a method whose value is between others. None is given for a value whose free molecule isn't wholly among those atoms."}, "known_errors": ["This sort of step missed our check against measurements. Against 4 measured apparent activation energies, of silanes with silica's OH and of water with Al–CH₃, with zero-point terms added, r²SCAN+rVV10 was off by 0.27 eV on average (31% of their mean size), and too low in 2. On the same structures the error was 0.26 eV (30%) in HSE06-D3(BJ), 0.28 eV (33%) in rev-vdW-DF2, 0.48 eV (56%) in RPBE. Of 5 differences over 0.3 eV between those cases, r²SCAN+rVV10 had the right sign in 3, and was off by 0.45 eV (55%) on average. One reference was measured in supercritical CO₂, and one is our slope through two measured rates. No barrier of a metal precursor, or on a nitride, was checked. As a rough test of energies, one molecule's ligand exchanges in r²SCAN+rVV10 released this share of a whole cycle's measured heat, which includes the film's condensation: 72% for Al₂O₃.", "In 97 random steps of this kind, searched with one potential, a second search with twice the tries found a path more than 0.1 eV lower, or one with no barrier, in 16, where barriers averaged 0.9 eV. Three slower ones hadn't ended, and neither search can find a mechanism that wasn't among its routes.", "On our structures, mostly of non-metals, VASP's single points repeated 133 of r²SCAN+rVV10's barriers to 0.008 eV on average (1% of their mean size), and 159 reaction energies to 0.012 eV (1%). A finer k-mesh moved such values by under 0.01 eV on average (under 1%), and by 0.17 eV at most.", "Energies are electronic ones, extrapolated to no smearing, with no zero-point, thermal or entropy terms and no spin–orbit coupling. They hold for this slab and coverage, and the slab's size wasn't varied for this case."], "doubts": ["Some of these results are doubtful; see the notes after them."], "reacting_bonds": {"site_and_mechanism": "at an OH bonded to two Ga, with the proton of a neighbour, an OH bonded to one Ga", "bonds_to_form": ["H160–N170", "Sn168–O137"], "bonds_to_break": ["O154–H160"], "pairs_that_the_search_drew_together": ["H148–O154"], "bonds_free_to_break_or_stay": ["Sn168–N170", "O137–H148"]}, "outcome": "One saddle was found on the path. The path's largest rise is from the path's end to the products apart.", "values": [{"quantity": "barrier", "definition": "The energy of the saddle less that of the path's start.", "eV": {"r²SCAN+rVV10": 0.24, "HSE06-D3(BJ)": 0.26, "rev-vdW-DF2": 0.22, "RPBE": 0.24, "ωB97M-V": 0.35}, "agreement": "The slab's 4 methods with dispersion span 0.13 eV, or 54% of r²SCAN+rVV10's value.", "zero_point_term_to_add_eV": {"r²SCAN+rVV10": -0.09}}, {"quantity": "reverse barrier", "definition": "The energy of the saddle less that of the path's end.", "eV": {"r²SCAN+rVV10": 0.41, "HSE06-D3(BJ)": 0.4, "rev-vdW-DF2": 0.39, "RPBE": 0.39, "ωB97M-V": 0.46}, "agreement": "The slab's 4 methods with dispersion span 0.07 eV, or 17% of r²SCAN+rVV10's value.", "zero_point_term_to_add_eV": {"r²SCAN+rVV10": -0.16}}, {"quantity": "largest rise", "definition": "Each method's own largest rise from one state to a later one, between the reactants and the products, among the states that it calculated. In r²SCAN+rVV10 it's from the path's end to the products apart.", "eV": {"r²SCAN+rVV10": 1.66, "HSE06-D3(BJ)": 1.52, "rev-vdW-DF2": 1.42, "RPBE": 0.35, "ωB97M-V": 1.71}, "agreement": "The slab's 4 methods with dispersion span 0.29 eV, or 17% of r²SCAN+rVV10's value."}, {"quantity": "reaction energy", "definition": "The energy of the products apart less that of the surface before the step. It's negative where the step releases energy. The surface after was relaxed from this path's end, and may not be in its lowest form.", "eV": null}, {"quantity": "reaction energy to the lowest product found", "definition": "The same equation's energy, to the lowest product of a separate search over sites and conformers, which a learned potential proposed and DFT relaxed. No path to that product was calculated. Its route or site, before it relaxed: at an OH bonded to two Ga, with that group's own hydrogen. In it Ga127 is bonded to O107, O129, O135, O154 and O112; O137 is bonded to Ga116, Ga125 and Sn168; Sn168 is bonded to N170, N179, O152, O154, O137 and O135.", "eV": null}, {"quantity": "reaction energy before anything leaves", "definition": "The energy of the path's end less that of the surface before the step.", "eV": null}, {"quantity": "desorption energy of what leaves", "definition": "The energy of the products apart less that of the path's end. It includes the surface's relaxation afterwards, and no barrier to it was searched for.", "eV": {"r²SCAN+rVV10": 1.66, "HSE06-D3(BJ)": 1.52, "rev-vdW-DF2": 1.42, "RPBE": 0.35, "ωB97M-V": 1.71}, "agreement": "The slab's 4 methods with dispersion agree on the sign, and span 0.29 eV, or 17% of r²SCAN+rVV10's value. RPBE, without dispersion, has the same sign as r²SCAN+rVV10."}], "rate_constants": {"about": "log₁₀ of rates in s⁻¹ over one saddle at one site, by harmonic transition-state theory. Each takes its method's energies, and r²SCAN+rVV10's quantum vibrations of the atoms that the zero-point terms cover, with those under 50 cm⁻¹ raised to that. The spread is that of the methods with dispersion. It isn't the whole error, since tunnelling, other paths, anharmonic motion and the other atoms' entropy are left out. None is given where a barrier is too low for the theory, or from a molecule that the method binds by under 3kT. They haven't been checked against measurements, and aren't rates of growth or etching.", "tables": [{"of": "From the path's start over the saddle. The products lie above this saddle, so the whole step can be far slower.", "rates": [{"celsius": 100, "log10_per_second": {"r²SCAN+rVV10": 10.4, "HSE06-D3(BJ)": 10.1, "rev-vdW-DF2": 10.6, "RPBE": 10.4, "ωB97M-V": 8.9}, "spread_in_decades": 1.7}, {"celsius": 200, "log10_per_second": {"r²SCAN+rVV10": 10.9, "HSE06-D3(BJ)": 10.6, "rev-vdW-DF2": 11.0, "RPBE": 10.8, "ωB97M-V": 9.7}, "spread_in_decades": 1.3}, {"celsius": 300, "log10_per_second": {"r²SCAN+rVV10": 11.1, "HSE06-D3(BJ)": 10.9, "rev-vdW-DF2": 11.3, "RPBE": 11.1, "ωB97M-V": 10.1}, "spread_in_decades": 1.2}, {"celsius": 400, "log10_per_second": {"r²SCAN+rVV10": 11.3, "HSE06-D3(BJ)": 11.1, "rev-vdW-DF2": 11.4, "RPBE": 11.3, "ωB97M-V": 10.5}, "spread_in_decades": 0.9}]}, {"of": "Backwards from the path's end over the saddle. The molecule can desorb instead, so this doesn't rank gases by how readily they react.", "rates": [{"celsius": 100, "log10_per_second": {"r²SCAN+rVV10": 9.4, "HSE06-D3(BJ)": 9.6, "rev-vdW-DF2": 9.8, "RPBE": 9.8, "ωB97M-V": 8.7}, "spread_in_decades": 1.1}, {"celsius": 200, "log10_per_second": {"r²SCAN+rVV10": 10.2, "HSE06-D3(BJ)": 10.4, "rev-vdW-DF2": 10.5, "RPBE": 10.5, "ωB97M-V": 9.7}, "spread_in_decades": 0.8}, {"celsius": 300, "log10_per_second": {"r²SCAN+rVV10": 10.8, "HSE06-D3(BJ)": 10.9, "rev-vdW-DF2": 11.0, "RPBE": 11.0, "ωB97M-V": 10.3}, "spread_in_decades": 0.7}, {"celsius": 400, "log10_per_second": {"r²SCAN+rVV10": 11.1, "HSE06-D3(BJ)": 11.2, "rev-vdW-DF2": 11.3, "RPBE": 11.3, "ωB97M-V": 10.7}, "spread_in_decades": 0.6}]}]}, "states": {"about": "All of these are r²SCAN+rVV10's, unless a key names another method. An atom's number is its place in the cell, and a bonded neighbour is any atom within about 1.3 times the sum of the covalent radii, which at a saddle can be a mere contact. Energies count from the surface before the step, with any arriving gas far away. An imaginary wavenumber is from DFT's curvature along a direction that the optimiser's model gave, so its size is a lower limit. Stiff vibrations are the harmonic ones above 1300 cm⁻¹, of the atoms around the reacting bonds alone. A slab's gap and edges are those of the whole thin slab at its k-points, surface states and underside included, so they aren't the material's own. Where a molecule has no bound empty level, its LUMO is a state of its box. The dipole is the whole cell's, and is positive where its positive end is on top.", "in_order": [{"state": "the surface before the step", "is": "a minimum", "energy_eV": 0.0, "lengths_Å": {"H160–N170": 4.48, "Sn168–O137": 3.72, "O154–H160": 0.97, "H148–O154": 1.42, "Sn168–N170": 2.08, "O137–H148": 1.04}, "stiff_vibrations_per_cm": [2410, 3642], "bonded_neighbours_Å": {"O137": "H148 1.04, Ga125 1.86, Ga116 1.87", "H148": "O137 1.04", "O154": "H160 0.97, Ga127 1.94", "H160": "O154 0.97", "Sn168": "O135 2.02, O152 2.15, N170 2.08, N179 2.13, N188 2.18", "N170": "C171 1.45, C169 1.46, Sn168 2.08"}, "bader_charges_e": {"O137": -1.31, "H148": 0.65, "O154": -1.29, "H160": 0.6, "Sn168": 2.28, "N170": -1.21}, "gap_eV": {"r²SCAN+rVV10": 2.33, "HSE06-D3(BJ)": 3.35}, "band_edges_from_the_vacuum_eV": {"r²SCAN+rVV10": {"highest_filled": -5.02, "lowest_empty": -2.69}, "HSE06-D3(BJ)": {"highest_filled": -5.66, "lowest_empty": -2.32}}, "dipole_e_Å": 0.53}, {"state": "the path's start", "is": "a minimum", "energy_eV": -0.54, "lengths_Å": {"H160–N170": 2.79, "Sn168–O137": 2.5, "O154–H160": 0.96, "H148–O154": 1.0, "Sn168–N170": 2.06, "O137–H148": 1.76}, "stiff_vibrations_per_cm": [1640, 3163, 3805], "bonded_neighbours_Å": {"O137": "Ga116 1.87, Ga125 1.91, Sn168 2.50", "H148": "O154 1.00", "O154": "H160 0.96, H148 1.00, Ga128 2.08", "H160": "O154 0.96", "Sn168": "N170 2.06, N179 2.07, N188 2.18, O152 2.07, O135 2.12, O137 2.50", "N170": "C171 1.45, C169 1.45, Sn168 2.06"}, "bader_charges_e": {"O137": -1.32, "H148": 0.64, "O154": -1.22, "H160": 0.61, "Sn168": 2.36, "N170": -1.23}, "gap_eV": {"r²SCAN+rVV10": 1.81, "HSE06-D3(BJ)": 2.85}, "dipole_e_Å": 0.22, "other_bonds_since_the_reactants": "Ga128–O154 formed, and Ga127–O154 parted"}, {"state": "the saddle", "is": "a saddle", "energy_eV": -0.31, "lengths_Å": {"H160–N170": 1.45, "Sn168–O137": 2.29, "O154–H160": 1.12, "H148–O154": 0.99, "Sn168–N170": 2.17, "O137–H148": 1.67}, "angles_deg": {"O154–H160–N170": 158, "Sn168–N170–H160": 105, "N170–Sn168–O137": 84, "H148–O137–Sn168": 96}, "imaginary_wavenumber_per_cm": 400, "stiff_vibrations_per_cm": [1407, 1939, 3227], "bonded_neighbours_Å": {"O137": "Ga116 1.88, Ga125 1.95, Sn168 2.29", "H148": "O154 0.99", "O154": "H148 0.99, H160 1.12, Ga128 2.11", "H160": "O154 1.12", "Sn168": "N179 2.07, N170 2.17, N188 2.19, O152 2.09, O135 2.12, O137 2.29", "N170": "C169 1.47, C171 1.47, Sn168 2.17"}, "bader_charges_e": {"O137": -1.32, "H148": 0.6, "O154": -1.26, "H160": 0.58, "Sn168": 2.36, "N170": -1.19}, "gap_eV": {"r²SCAN+rVV10": 2.06, "HSE06-D3(BJ)": 3.1}, "dipole_e_Å": 0.37, "other_bonds_since_the_reactants": "Ga128–O154 formed, and Ga127–O154 parted"}, {"state": "the path's end", "is": "a minimum", "energy_eV": -0.72, "lengths_Å": {"H160–N170": 1.03, "Sn168–O137": 2.2, "O154–H160": 1.91, "H148–O154": 0.97, "Sn168–N170": 2.3, "O137–H148": 1.83}, "stiff_vibrations_per_cm": [1362, 1485, 3179, 3559], "bonded_neighbours_Å": {"O137": "Ga116 1.91, Ga125 1.96, Sn168 2.20", "H148": "O154 0.97", "O154": "H148 0.97, Ga128 1.95", "H160": "N170 1.03", "Sn168": "N179 2.07, N188 2.18, N170 2.30, O135 2.07, O152 2.09, O137 2.20", "N170": "H160 1.03, C171 1.48, C169 1.48, Sn168 2.30"}, "bader_charges_e": {"O137": -1.32, "H148": 0.57, "O154": -1.27, "H160": 0.45, "Sn168": 2.38, "N170": -1.13}, "gap_eV": {"r²SCAN+rVV10": 2.43, "HSE06-D3(BJ)": 3.48}, "dipole_e_Å": 0.69, "other_bonds_since_the_reactants": "Ga128–O154 formed, and Ga127–O154 parted"}, {"state": "the surface after the step", "is": "a minimum", "lengths_Å": {"Sn168–O137": 2.14, "H148–O154": 0.97, "O137–H148": 2.04}, "stiff_vibrations_per_cm": [3733], "bonded_neighbours_Å": {"O137": "Ga116 1.90, Ga125 1.96, Sn168 2.14", "H148": "O154 0.97", "O154": "H148 0.97, Ga128 1.90", "Sn168": "O135 1.99, O152 2.09, O137 2.14, N179 2.04, N188 2.13"}, "bader_charges_e": {"O137": -1.3, "H148": 0.56, "O154": -1.25, "Sn168": 2.32}, "gap_eV": {"r²SCAN+rVV10": 2.47, "HSE06-D3(BJ)": 3.51}, "band_edges_from_the_vacuum_eV": {"r²SCAN+rVV10": {"highest_filled": -5.63, "lowest_empty": -3.16}, "HSE06-D3(BJ)": {"highest_filled": -6.31, "lowest_empty": -2.8}}, "dipole_e_Å": 0.32, "other_bonds_since_the_reactants": "Ga128–O154 formed, and Ga127–O154 parted"}, {"state": "the leaving gas", "is": "a molecule of C₂H₇N", "lengths_Å": {"H160–N170": 1.01}, "stiff_vibrations_per_cm": [1477, 3517], "bonded_neighbours_Å": {"H160": "N170 1.01", "N170": "H160 1.01, C169 1.45, C171 1.45"}, "bader_charges_e": {"H160": 0.34, "N170": -1.03}, "homo_lumo_gap_eV": {"r²SCAN+rVV10": 5.15, "HSE06-D3(BJ)": 5.61}}]}, "structures": {"about": "Positions in Å of the reacting groups and the atoms that hold them, with the vacuum along +z. The slab is periodic in its plane, so two bonded atoms may be printed a cell apart. The minima and saddles are r²SCAN+rVV10's.", "the path's start": "Ga116 2.87 6.88 14.26; Ga125 3.09 3.99 15.44; Ga128 -0.15 7.82 15.64; O135 5.81 5.95 15.76; O137 2.98 5.86 15.82; H148 1.96 6.91 16.79; O152 4.24 3.78 16.96; O154 1.38 7.68 17.05; H160 0.98 7.43 17.90; Sn168 4.76 5.69 17.58; C169 3.38 6.25 20.20; N170 3.12 5.89 18.81; C171 2.01 4.97 18.72; H172 3.32 5.38 20.87; H173 2.66 7.00 20.56; H174 4.38 6.67 20.32; H175 1.72 4.79 17.68; H176 1.12 5.40 19.21; H177 2.19 4.00 19.20; N179 6.17 4.93 18.88; N188 5.35 7.79 17.53", "the saddle": "Ga116 2.89 6.91 14.19; Ga125 3.02 3.96 15.42; Ga128 -0.12 7.83 15.73; O135 5.74 5.93 15.79; O137 3.01 5.88 15.76; H148 2.00 7.03 16.42; O152 3.70 3.90 17.18; O154 1.59 7.76 16.96; H160 2.03 7.29 17.89; Sn168 4.49 5.81 17.50; C169 3.05 6.77 20.07; N170 2.75 6.33 18.69; C171 1.67 5.33 18.72; H172 2.82 5.98 20.79; H173 2.46 7.65 20.33; H174 4.11 7.01 20.19; H175 1.38 5.06 17.71; H176 0.79 5.76 19.21; H177 1.96 4.42 19.26; N179 5.79 4.99 18.89; N188 5.33 7.82 17.52", "the path's end": "Ga116 2.88 6.92 14.22; Ga125 3.01 3.95 15.42; Ga128 -0.06 7.86 15.78; O135 5.81 5.91 15.75; O137 3.06 5.87 15.81; H148 1.95 7.08 16.60; O152 3.63 3.87 17.22; O154 1.51 7.89 16.93; H160 2.46 7.11 18.38; Sn168 4.57 5.72 17.40; C169 3.23 6.52 20.21; N170 2.83 6.24 18.81; C171 1.66 5.32 18.78; H172 3.06 5.64 20.82; H173 2.64 7.35 20.62; H174 4.29 6.77 20.27; H175 1.33 5.21 17.75; H176 0.85 5.76 19.36; H177 1.95 4.35 19.18; N179 5.83 4.90 18.82; N188 5.30 7.77 17.51"}, "notes_on_the_results": {"doubts": ["The path starts where O137–H148 parted already. No path up to there was converged, so a higher saddle may come first.", "This path's product lies 0.9 eV above the lowest that was found in r²SCAN+rVV10, so the rise to it is this path's alone, and the step's may be far lower."]}, "run_times": ["search for the lowest product with the learned potential PET-MAD and D3(BJ), 2 runs (195 to 205 atoms): 856 to 870 s each on 16 vCPUs (AMD EPYC).", "first guesses at the step's saddles with the learned potential PET-MAD and D3(BJ), 2 runs (195 to 205 atoms): 712 to 1,184 s each on 16 vCPUs (AMD EPYC, Intel Xeon).", "relaxations with a learned potential, and not DFT, 2 runs (185 to 195 atoms): 23 to 69 s each on one shared H100.", "checks of the proposed structures with the learned potential PET-MAD and D3(BJ), 3 runs (195 to 205 atoms): 74 to 367 s each on 8 vCPUs (Intel Xeon).", "r²SCAN+rVV10 relaxation in our DFT code, with the learned potential PET-MAD choosing the steps, 11 runs (168 to 195 atoms): 45 to 323 s each on 16 vCPUs (AMD EPYC, Intel Xeon).", "r²SCAN+rVV10 single point in our DFT code, with a search for lower electronic states, 16 runs (168 to 195 atoms): 86 to 589 s each on 16 vCPUs (AMD EPYC, Intel Xeon).", "r²SCAN+rVV10 relaxation of a molecule in our DFT code, with the learned potential PET-MAD choosing the steps (37 atoms): 37 s on 16 vCPUs (AMD EPYC).", "r²SCAN+rVV10 single point of a molecule in our DFT code, with a search for lower electronic states (37 atoms): 30 s on 16 vCPUs (AMD EPYC).", "search for the step's paths with the learned potential PET-MAD and D3(BJ) (195 atoms): 6,907 s on 16 vCPUs (Intel Xeon).", "searches for saddles and their ends with a learned potential, and not DFT, 3 runs (195 atoms): 32 to 313 s each on one shared H100.", "turning groups about their bonds, with no energies: 6 s on 4 vCPUs (Intel Xeon).", "r²SCAN+rVV10 search for saddles and their ends in our DFT code, with the learned potential PET-MAD choosing the steps (195 atoms): 5,324 s on 16 vCPUs (AMD EPYC).", "r²SCAN+rVV10 relaxation of a molecule in our DFT code, with the learned potential PET-MAD choosing the steps, 2 runs (10 atoms): 29 to 44 s each on 8 vCPUs (AMD EPYC, Intel Xeon).", "r²SCAN+rVV10 single point of a molecule in our DFT code, with a search for lower electronic states, 2 runs (10 atoms): 22 to 45 s each on 8 vCPUs (AMD EPYC, Intel Xeon).", "rev-vdW-DF2 single point in our DFT code, with a search for lower electronic states, 2 runs (185 to 195 atoms): 89 to 147 s each on 16 vCPUs (AMD EPYC, Intel Xeon).", "RPBE single point in our DFT code, with a search for lower electronic states, 2 runs (185 to 195 atoms): 93 to 211 s each on 16 vCPUs (Intel Xeon).", "HSE06-D3(BJ) single point in our DFT code, with a search for lower electronic states, 2 runs (185 to 195 atoms): 18 to 19 s each on one H100.", "ωB97M-V single point in our DFT code, with a search for lower electronic states, 2 runs (185 to 195 atoms): 43 to 48 s each on one H100.", "rev-vdW-DF2 single point of a molecule in our DFT code, with a search for lower electronic states (10 atoms): 16 s on 8 vCPUs (AMD EPYC).", "RPBE single point of a molecule in our DFT code, with a search for lower electronic states (10 atoms): 7 s on 8 vCPUs (AMD EPYC).", "HSE06-D3(BJ) single point of a molecule in our DFT code, with a search for lower electronic states (10 atoms): 19 s on 8 vCPUs (AMD EPYC).", "ωB97M-V single point of a molecule in our DFT code, with a search for lower electronic states (10 atoms): 49 s on 8 vCPUs (AMD EPYC).", "rev-vdW-DF2 single points on 4 structures in our DFT code, with a search for lower electronic states (195 atoms): 272 s on 16 vCPUs (AMD EPYC).", "RPBE single points on 4 structures in our DFT code, with a search for lower electronic states (195 atoms): 795 s on 16 vCPUs (Intel Xeon).", "HSE06-D3(BJ) single points on 4 structures in our DFT code, with a search for lower electronic states (195 atoms): 75 s on one H100.", "ωB97M-V single points on 4 structures in our DFT code, with a search for lower electronic states (195 atoms): 168 s on one H100.", "r²SCAN+rVV10 force constants by finite differences in our DFT code, 5 runs (185 to 195 atoms): 1,576 to 5,391 s each on 16 vCPUs (Intel Xeon).", "r²SCAN+rVV10 force constants by finite differences in our DFT code (10 atoms): 103 s on 8 vCPUs (AMD EPYC)."]}